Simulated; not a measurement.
{"formula": "CaY2SnO6", "space_group": "R3", "property": "spontaneous polarisation and its reversal", "method": {"name": "r²SCAN, by the Berry phase along a path from a relaxed non-polar structure, at 0 K", "program": "The DFT code, with our own scripts for that structure, the path, the branch and the barrier", "known_error": "In our tests on 22 ferroelectric phases, the polarisation at 0 K was typically 28% from the one measured at finite temperature and usually too high, by half or more in all five with barriers under 5 meV per atom. At worst it was 6.6 times the measured one in SrBi₂Ta₂O₉ and 3.5 times in Sn₂P₂S₆, or 1.9 and 2.3 times other published values, which we took up only after seeing those misses. No measurement tests the barrier or the field."}, "notes": ["The polarisation is the change from the reference, a non-polar structure halfway to the reversed crystal, on the one branch that the Berry phase follows over 7 points of a path from there to the crystal, which are interpolated and not relaxed. It is the charge that this route carries, and one that moves other atoms, or turns whole molecules, can give another size or the opposite sign.", "The reference was relaxed with its symmetry held, and is given with its own axes, origin and order of sites.", "The shifts of the crystal's sites run from the reference to the crystal, and are measured from the mean of the O atoms.", "The ideal field comes from the path's steepest slope of the energy against the polarisation, with the whole crystal turning over at once. Real crystals switch at far lower fields, by moving the walls between domains, if they don't break down first.", "Of four far references that were found, DFT was given only the two that a learned potential, PET-OMat, chose after relaxing each itself. No value here is the potential's.", "References were sought only in the crystal's primitive cell. An antipolar order that needs a larger cell wasn't tried, and could lie far lower, even below the crystal.", "Where a cation has a lone pair, as Pb, Bi and Sn can, r²SCAN can greatly overstate the polar distortion, as it did in PbTiO₃ and Sn₂P₂S₆.", "The values leave out spin–orbit coupling.", "The remaining notes are on the crystal's structure and ground state.", "The gap in r²SCAN is typically 20 to 30% too narrow, by our tests."], "caution": "Some of these results are doubtful; see the notes after them.", "values": {"spontaneous_polarisation_μC_per_cm2": 77.3, "switching_barrier_upper_bound_meV_per_atom": 111, "polar_well_depth_upper_bound_meV_per_atom": 40.6, "ideal_switching_field_upper_bound_MV_per_cm": 61.6, "its_components_along_the_axes_μC_per_cm2": {"c": -77.3}, "quanta_between_branches_μC_per_cm2": {"c": 172}, "shifts_along_the_polarisation_Å": {"Ca": 0.38, "Y1": 1.39, "Y2": 0.27, "Sn": 0.22, "O1": -0.14, "O2": 0.14}, "reference_band_gap_eV": 4.7, "reference_energy_above_the_crystal_meV_per_atom": 40.6, "reference_structure": {"space_group": "R-3", "cell": {"a": 5.801, "c": 14.476}, "sites": [["Ca", "3a", 0, 0, 0], ["Y", "6c", 0, 0, 0.286], ["Sn", "3b", 0, 0, 0.5], ["O", "18f", 0.0155, 0.2871, 0.5893]]}}, "structure": {"cell": {"a": 5.678, "c": 14.918}, "sites": [["Ca", "3a", 0, 0, 0], ["Y", "3a", 0, 0, 0.2184], ["Y", "3a", 0, 0, 0.7219], ["Sn", "3a", 0, 0, 0.5111], ["O", "9b", 0.0051, 0.3704, 0.7792], ["O", "9b", 0.0553, 0.6689, 0.2723]], "relaxed_in": "r²SCAN", "starting_structure": "a calculated one from the Alexandria database"}, "ground_state": {"method": "r²SCAN", "program": "dft", "energy_above_hull_meV_per_atom": 58, "magnetic_order": "none"}, "notes_on_the_results": {"notes": ["Those differ slightly, which adds to the error of any difference between the runs, and can by itself fail a check.", "The path has a hump, 46% of the way from the crystal to the reference. It may be far smaller or absent on a better path, and another route could be easier. Without the hump, the barrier would be the reference's own height.", "The path has a gap at every point that was calculated.", "Another reference, in space group R32, lies 247 meV per atom above the crystal. Its unrelaxed path's barrier is 247 meV per atom. By that route the polarisation would be 94.8 μC/cm² along +c, since other atoms end in other places, and so more or less charge is carried across the crystal.", "The search went on to far references, which take a large shear, or a shift of over 1.2 Å for some atom or 0.56 Å as a root mean square. Their paths' values are printed only for comparison, since a real crystal may well not switch by so long a route.", "A far one, in space group C2/m, lies 218 meV per atom above the crystal. Its unrelaxed path's barrier is 460 meV per atom, and it carries 94.8 μC/cm².", "A far one, in space group P-1, lies 380 meV per atom above the crystal. Its unrelaxed path's barrier is 488 meV per atom, and it carries 8.7 μC/cm²."]}, "run_times": {"this_property": ["r²SCAN relaxation, 2 runs (10 atoms, 4×4×4 k-mesh): 11 s (8 steps) and 11 s (7 steps) on 4 vCPUs (Intel Xeon).", "r²SCAN relaxation, 5 runs (10 atoms): from 6 s (72 k-points, 2 steps) to 14 s (294 k-points, 2 steps) on 16 vCPUs, summing to 50 s.", "r²SCAN single point, 2 runs (10 atoms, 320 k-points): 17 to 21 s each on 4 vCPUs (Intel Xeon).", "r²SCAN single point (10 atoms, 288 k-points): 9 s on 16 vCPUs (AMD EPYC).", "r²SCAN single point with band energies, 9 runs (10 atoms): from 6 s (4×4×4 k-mesh, bands at 15 k-points) to 16 s (72 k-points, bands at 15 k-points) on 4 vCPUs, summing to 81 s.", "r²SCAN single point with band energies, 2 runs (10 atoms): 6 s (4×4×4 k-mesh, bands at 246 k-points) and 6 s (72 k-points, bands at 238 k-points) on 16 vCPUs (AMD EPYC).", "r²SCAN single point with Berry-phase polarisation, 31 runs (10 atoms): from 8 s (5×5×5 k-mesh) to 49 s (6×6×6 k-mesh) on 4 vCPUs, summing to 13 min.", "The learned potential PET-OMat, screening of polarisation-switching paths (10 atoms, 4 paths): 12 s on 4 vCPUs (Intel Xeon).", "r²SCAN single point with Berry-phase polarisation (10 atoms, 6×6×6 k-mesh): 44 s on 4 vCPUs (Intel Xeon).", "Together these used 83 vCPU-minutes."]}}